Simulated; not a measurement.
{"material": "amorphous Al₇₁Si₂₉ oxynitride with 43% N", "family": "silicate glasses and oxynitrides", "design": {"base": "Al", "second": "Si", "second_percent": 29, "third": null, "third_percent": 0, "fourth": null, "fourth_percent": 0, "nitrogen": 43}, "nominal_atomic_percent": {"Al": 30.16, "N": 24.73, "O": 32.78, "Si": 12.32}, "method": "One cell of this glass, which learned potentials quenched from the melt and DFT then relaxed. One cell's values scatter about the glass's. Springs kept the hot anions from pairing. So fast a quench leaves more disorder than a real glass has, and the composition may really crystallise or unmix. VASP then calculated the cells in r²SCAN+rVV10 at one k-point, without spin. A cell counts as relaxed if no force is over 0.15 eV/Å. A learned potential proposes how the ions follow a strain or a field, and directions in which it slides are pinned. That can leave one cell's modulus a fifth too high. The moduli are Voigt's averages, an upper bound. Neighbours are counted within 1.32 times the cation's usual distance to its three nearest anions, and their means are over the cations. The mean bond length averages each kind of bond's median. The formation energy is from the elements' crystals and molecules, whose runs had their own cutoff and k-meshes, with no correction. The electrons' responses are plain r²SCAN's. The spectrum is of independent electrons on a finer mesh, with the empty bands raised by HSE06's shift. Tauc's line is fitted where α is 30,000 to 200,000 per cm, and no gap is given where it ends well below the cells' lowest transitions. The index is at 633 nm, from ε∞ in a finite field, with that spectrum's dispersion.", "check_against_measurements": {"summary": "Against measurements on dense films and bulk glasses of oxides and oxynitrides, this method's mean error, and its root-mean-square error in a change, were: density 1% low and 5% (45 cases); Young's modulus 18% low and 21% (29 cases); index 1% high and 3% (34 cases); dielectric constant κ 3% low and 37% (76 cases); Tauc gap 13% low and 23% (31 cases, and 1 with no value). Over amorphous materials of all sorts, they were 1% high and 2% for 50 bond lengths, and 1% high and 13% for 53 coordination numbers. No formation energy or thermal conductivity was compared.", "properties": {"density": {"bar": "met", "least_change_taken_as_resolved": "12%"}, "Young's modulus": {"bar": "missed, with an error in a change of 21% (23% among films), against a bar of 11% and 64% for predicting no change", "least_change_taken_as_resolved": "26%"}, "refractive index": {"bar": "missed, with an error in a change of 4.1% among films, against a bar of 3.5% and 19% for predicting no change", "least_change_taken_as_resolved": "7%"}, "dielectric constant κ": {"bar": "missed, with an error in a change of 37% (45% among films), against a bar of 15% and 90% for predicting no change", "least_change_taken_as_resolved": "57%"}, "Tauc gap": {"bar": "missed, with an error in a change of 23%, against a bar of 9% and 39% for predicting no change", "least_change_taken_as_resolved": "26%"}, "mean bond length": {"bar": "missed, with an error in a change of 2.7% among films, against a bar of 2% and 22% for predicting no change", "least_change_taken_as_resolved": "4%"}, "mean coordination number": {"bar": "missed, with an error in a change of 13% (15% among films), against a bar of 10% and 69% for predicting no change", "least_change_taken_as_resolved": "17%"}}}, "atoms_in_the_cell": {"Al": 30, "N": 24, "O": 33, "Si": 12}, "density_g_per_cm3": 3.132, "youngs_modulus_gpa": 190.641, "mean_coordination": 4.286, "mean_bond_length_angstrom": 1.811, "formation_energy_ev_per_atom": -2.282, "static_dielectric_constant": 9.578, "refractive_index": 1.853, "tauc_gap_ev": 4.6, "bulk_modulus_gpa": 136.154, "shear_modulus_gpa": 75.255, "electronic_dielectric_constant": 3.353, "hse06_gap_between_levels_at_gamma_ev": 4.043, "failures": [], "structure_from_the_learned_potential": {"cubic_cell_side_angstrom": 10.224, "positions_angstrom": {"Al": [[1.552, 3.267, 9.806], [8.693, 2.344, 3.671], [2.715, 3.019, 7.225], [8.629, 7.919, 1.205], [8.048, 9.858, 3.515], [6.099, 3.629, 5.105], [9.339, 4.755, 8.893], [5.031, 6.185, 6.832], [1.995, 4.537, 4.708], [0.805, 1.616, 4.913], [6.475, 0.704, 6.182], [1.223, 6.891, 4.039], [4.158, 3.338, 10.105], [9.059, 9.833, 6.624], [3.198, 9.713, 2.804], [4.464, 10.148, 8.357], [9.712, 7.645, 8.76], [5.519, 9.426, 1.331], [7.864, 0.951, 1.296], [8.547, 3.386, 6.418], [8.717, 5.378, 4.132], [9.344, 1.791, 9.131], [3.552, 0.648, 5.758], [2.781, 5.523, 1.639], [1.598, 8.327, 0.042], [7.255, 9.545, 9.046], [1.595, 0.421, 7.7], [1.181, 9.144, 5.066], [1.723, 0.871, 0.462], [2.175, 5.887, 8.828]], "N": [[4.527, 9.008, 9.896], [2.816, 5.833, 3.495], [7.839, 5.059, 9.82], [9.967, 0.817, 3.579], [5.763, 3.263, 9.247], [1.844, 7.551, 5.648], [3.725, 6.863, 7.965], [7.855, 7.899, 9.633], [4.605, 0.517, 2.258], [5.07, 3.103, 3.689], [6.706, 6.475, 7.504], [4.307, 1.795, 7.488], [7.22, 1.292, 3.039], [5.613, 5.916, 3.108], [3.133, 9.617, 7.163], [6.857, 2.512, 6.495], [0.32, 5.274, 3.883], [6.806, 8.58, 2.633], [1.334, 7.615, 8.41], [0.482, 0.139, 6.268], [8.998, 9.73, 1.616], [2.818, 6.769, 0.293], [1.728, 9.729, 1.653], [0.29, 8.405, 3.599]], "O": [[5.173, 4.333, 6.555], [8.067, 2.294, 0.095], [9.558, 2.6, 5.29], [3.059, 4.154, 8.953], [1.471, 4.323, 1.397], [6.683, 0.135, 0.28], [2.912, 2.154, 0.275], [8.694, 5.118, 6.012], [8.695, 0.293, 8.342], [6.154, 9.969, 7.677], [7.616, 3.923, 4.209], [1.444, 9.997, 9.352], [4.16, 4.375, 1.364], [4.694, 6.964, 5.322], [5.192, 0.727, 4.937], [7.815, 10.096, 5.382], [3.967, 8.131, 2.926], [9.383, 3.346, 2.392], [8.286, 6.413, 2.432], [7.692, 6.839, 4.791], [2.315, 4.51, 6.387], [9.259, 6.165, 7.954], [10.2, 7.611, 0.342], [6.556, 3.709, 1.558], [1.531, 3.06, 3.735], [1.469, 2.17, 8.204], [0.35, 2.003, 0.173], [2.361, 1.946, 5.814], [9.131, 3.192, 8.073], [8.857, 8.139, 6.942], [0.78, 4.778, 9.253], [5.526, 6.431, 9.971], [2.57, 10.14, 4.396]], "Si": [[8.179, 6.599, 6.653], [6.991, 6.45, 9.212], [7.073, 3.649, 0.034], [4.226, 6.784, 3.8], [6.967, 7.023, 3.233], [5.395, 4.31, 2.499], [0.219, 9.758, 2.553], [2.487, 7.908, 7.153], [5.559, 2.961, 7.592], [5.48, 1.432, 3.339], [4.21, 7.353, 9.625], [0.57, 3.983, 2.725]]}}, "structure_relaxed_by_dft": {"cubic_cell_side_angstrom": 10.216, "positions_angstrom": {"Al": [[1.552, 3.268, 9.827], [8.68, 2.347, 3.66], [2.697, 3.022, 7.239], [8.62, 7.901, 1.197], [8.038, 9.855, 3.506], [6.093, 3.631, 5.091], [9.337, 4.76, 8.885], [5.024, 6.17, 6.832], [1.998, 4.508, 4.708], [0.801, 1.6, 4.905], [6.47, 0.69, 6.168], [1.233, 6.869, 4.049], [4.163, 3.323, 10.101], [9.051, 9.824, 6.61], [3.191, 9.702, 2.806], [4.462, 10.152, 8.352], [9.702, 7.639, 8.749], [5.515, 9.436, 1.325], [7.874, 0.96, 1.29], [8.543, 3.385, 6.411], [8.707, 5.378, 4.116], [9.364, 1.8, 9.114], [3.544, 0.659, 5.76], [2.783, 5.518, 1.642], [1.589, 8.315, 0.043], [7.257, 9.551, 9.039], [1.59, 0.418, 7.693], [1.197, 9.125, 5.062], [1.729, 0.859, 0.459], [2.173, 5.875, 8.819]], "N": [[4.527, 9.011, 9.884], [2.82, 5.805, 3.503], [7.838, 5.067, 9.823], [9.946, 0.813, 3.569], [5.768, 3.265, 9.237], [1.875, 7.542, 5.641], [3.725, 6.856, 7.967], [7.856, 7.902, 9.618], [4.591, 0.52, 2.259], [5.052, 3.107, 3.682], [6.692, 6.478, 7.5], [4.291, 1.795, 7.499], [7.208, 1.297, 3.032], [5.607, 5.916, 3.097], [3.132, 9.608, 7.159], [6.852, 2.503, 6.485], [0.322, 5.257, 3.877], [6.78, 8.587, 2.634], [1.329, 7.603, 8.401], [0.487, 0.128, 6.252], [8.983, 9.707, 1.618], [2.816, 6.767, 0.296], [1.726, 9.704, 1.646], [0.319, 8.382, 3.595]], "O": [[5.171, 4.327, 6.55], [8.08, 2.3, 0.088], [9.546, 2.592, 5.28], [3.054, 4.138, 8.949], [1.478, 4.312, 1.396], [6.687, 0.147, 0.282], [2.915, 2.142, 0.275], [8.662, 5.111, 5.994], [8.7, 0.302, 8.327], [6.152, 9.975, 7.675], [7.605, 3.921, 4.188], [1.427, 9.981, 9.338], [4.158, 4.375, 1.358], [4.713, 6.945, 5.319], [5.179, 0.744, 4.938], [7.808, 10.086, 5.368], [3.944, 8.118, 2.939], [9.368, 3.342, 2.375], [8.277, 6.419, 2.433], [7.692, 6.852, 4.787], [2.303, 4.51, 6.395], [9.249, 6.16, 7.933], [10.189, 7.586, 0.341], [6.551, 3.696, 1.558], [1.531, 3.038, 3.724], [1.44, 2.165, 8.205], [0.36, 1.996, 0.19], [2.342, 1.95, 5.824], [9.117, 3.202, 8.064], [8.843, 8.137, 6.929], [0.781, 4.774, 9.255], [5.527, 6.436, 9.969], [2.563, 10.143, 4.398]], "Si": [[8.158, 6.6, 6.636], [6.99, 6.451, 9.204], [7.077, 3.649, 0.037], [4.219, 6.771, 3.803], [6.951, 7.035, 3.233], [5.39, 4.309, 2.495], [0.217, 9.738, 2.553], [2.495, 7.9, 7.155], [5.554, 2.952, 7.586], [5.467, 1.439, 3.329], [4.206, 7.354, 9.623], [0.566, 3.969, 2.718]]}}, "run_times": ["melt and quench on the learned potential PET-MAD-S 1.6 (with VASP's single points, to correct its pressure), 6 runs (99 to 101 atoms): 7,157 to 7,454 s each on 4 vCPUs (AMD EPYC).", "r²SCAN+rVV10 relaxation in VASP, 6 runs (99 to 101 atoms): 201 to 348 s each on 16 vCPUs (AMD EPYC).", "r²SCAN response to a field in VASP, 4 runs (99 to 101 atoms): 656 to 964 s each on 16 vCPUs (AMD EPYC).", "r²SCAN+rVV10 force constants in VASP, 4 runs (99 to 101 atoms): 469 to 556 s each on 16 vCPUs (AMD EPYC, Intel Xeon).", "r²SCAN+rVV10 elastic constants in VASP, 6 runs (99 to 101 atoms): 706 to 1,037 s each on 16 vCPUs (AMD EPYC, Intel Xeon).", "HSE06 levels in VASP, 4 runs (99 to 101 atoms): 110 to 158 s each on 16 vCPUs (AMD EPYC).", "r²SCAN optical spectrum in VASP, 4 runs (99 to 101 atoms): 228 to 405 s each on 16 vCPUs (AMD EPYC, Intel Xeon)."]}